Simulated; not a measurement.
{"formula": "LiUO2(PO4)", "space_group": "P-1", "property": "effective masses", "method": {"name": "r²SCAN without spin–orbit coupling or phonons, as the bare bands' conductivity masses, averaged over each edge's carriers at 300 K", "program": "The DFT code and BoltzTraP2 26.3.1"}, "notes": ["A carrier's mass is the harmonic mean over directions.", "The distance to the next band is the least at one k-point, among the states within 0.1 eV of the edge.", "A density-of-states mass gives the effective density of states at 300 K, and can lie under the conductivity mass where a band isn't parabolic.", "Values are capped at 50 mₑ. A heavier mass is only rough, and the interpolation's noise can make it far too light.", "In reality an actinide's 5f bands are much changed by spin–orbit coupling and by correlation, which are left out, so the figures for any edge that is made of them are only a rough guide.", "Coordinates of k are in the reciprocal axes of the conventional cell.", "The remaining notes are on the crystal's structure and ground state.", "Where empty 5f levels set the gap, that in r²SCAN can be far narrower than a hybrid functional's, and we haven't tested it against measurement.", "With spin–orbit coupling a gap in r²SCAN is usually too narrow, so it needn't be nearer the real one than the gap without."], "caution": "Some of these results are doubtful; see the notes after them.", "structure": {"cell": {"a": 5.019, "b": 9.908, "c": 10.949, "alpha": 64.56, "beta": 76.73, "gamma": 76.47}, "sites": [["Li", "2i", 0.0506, 0.3846, 0.2624], ["Li", "2i", 0.0593, 0.9089, 0.1991], ["U", "2i", 0.0052, 0.7228, 0.0163], ["U", "2i", 0.4898, 0.7931, 0.4809], ["P", "2i", 0.4241, 0.1084, 0.2358], ["P", "2i", 0.4402, 0.5864, 0.2786], ["O", "2i", 0.1566, 0.7674, 0.5836], ["O", "2i", 0.1741, 0.1861, 0.6186], ["O", "2i", 0.1996, 0.1077, 0.9721], ["O", "2i", 0.2172, 0.2458, 0.162], ["O", "2i", 0.2226, 0.556, 0.01], ["O", "2i", 0.2596, 0.4339, 0.7954], ["O", "2i", 0.2519, 0.7082, 0.176], ["O", "2i", 0.2849, 0.8813, 0.8486], ["O", "2i", 0.3301, 0.9591, 0.2658], ["O", "2i", 0.332, 0.4333, 0.3411], ["O", "2i", 0.4339, 0.0979, 0.3795], ["O", "2i", 0.4366, 0.64, 0.3906]], "relaxed_in": "r²SCAN", "starting_structure": "a calculated one from the Materials Project"}, "values": {"electron_mass_mₑ": "over 50", "electron_masses_by_direction_mₑ": {"along a": "over 50", "at 15° from b": "over 50", "at 2° from the normal to the ab plane": "over 50"}, "electron_density_of_states_mass_mₑ": 22, "effective_density_of_conduction_states_at_300_K_per_cm3": 2.5e+21, "conduction_bottom_at": "zone-boundary point k = (0.5, 0, 0.5)", "distance_to_the_next_conduction_band_eV": 0.05, "hole_mass_mₑ": 10, "hole_masses_by_direction_mₑ": {"at 6° from [1−10]": 8.1, "at 33° from a": 8.8, "at 19° from [101]": 21}, "hole_density_of_states_mass_mₑ": 6.7, "effective_density_of_valence_states_at_300_K_per_cm3": 4.4e+20, "valence_top_at": "zone-boundary point k = (0.5, 0, 0.5)", "distance_to_the_next_valence_band_eV": 0.02}, "ground_state": {"method": "r²SCAN", "program": "dft", "energy_above_hull_meV_per_atom": 5, "magnetic_order": "none"}, "notes_on_the_results": {"notes": ["Electrons, whose edge lies at the zone-boundary point k = (0.5, 0, 0.5): 84 mₑ along a, 1300 at 15° from b and 9300 at 2° from the normal to the ab plane, with a harmonic mean of 240. Their density-of-states mass, with all bands and valleys, is 21.8 mₑ. At the edge's own wavevector, the next band lies 0.07 eV higher. Among the states within 0.1 eV of the edge, that vertical distance falls to about 0.05 eV.", "The remaining notes are on the crystal's structure and ground state.", "Started from a learned potential's guess instead, DFT relaxes the crystal into another form, with space group P-1 and 15.60 Å³ per atom, which is 5 meV per atom lower.", "The crystal lies 5 meV per atom above another structure of this formula, one built by analogy with a form of LiUAsO₆, in space group P-1 too but 13% larger in volume."], "on_the_method": {"known_error": "We have no test on bands as narrow as its electrons' and holes', whose masses depend strongly on the functional, and whose real carriers often hop as small polarons."}}, "run_times": {"this_property": ["r²SCAN single point with band energies, 5 runs (36 atoms, 24 k-points): from 20 s (bands at 20 k-points) to 1.8 min (bands at 320 k-points) on 16 vCPUs (AMD EPYC), summing to 5.4 min.", "BoltzTraP2, band interpolation and Boltzmann transport (36 atoms, 21 bands, 314 irreducible k-points): 12 s on 4 vCPUs (Intel Xeon).", "Together these used 87 vCPU-minutes."]}}